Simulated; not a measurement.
{"material": "amorphous Fe₈₄B₁₀Ni₆", "nominal_atomic_percent": {"B": 10.0, "Fe": 84.0, "Ni": 6.0}, "how_its_cells_were_made": "The learned potential PET-OMat-S 1.0 cooled 4 melts of about 100 atoms (starting temperature 2400 to 2600 K) at 66 to 73 K/ps, with its pressure corrected to DFT's, to 45% of their starting temperature, and then to 300 K in a few ps. VASP, in r²SCAN at one k-point, with collinear spin from a ferromagnetic start, then relaxed each glass's atoms and volume at 0 K. So fast a quench leaves more disorder than a real glass has, and the composition may really crystallise or unmix.", "cell": "Number 2 of 4. One cell's values scatter about the glass's.", "atoms_in_the_cell": {"B": 10, "Fe": 84, "Ni": 6}, "structure": {"method": "A learned potential's quench, relaxed in r²SCAN by VASP.", "cubic_cell_side_angstrom": 10.421, "positions_angstrom": {"B": [[7.81, 3.9, 7.38], [5.33, 6.16, 6.01], [0.19, 1.57, 7.85], [2.96, 3.56, 2.42], [9.37, 2.2, 4.02], [9.02, 0.78, 0.85], [6.18, 6.31, 9.13], [1.71, 0.06, 1.4], [5.21, 10.23, 9.6], [3.79, 8.12, 4.09]], "Fe": [[9.77, 8.91, 3.56], [1.7, 5.49, 5.77], [5.4, 1.78, 0.0], [4.1, 5.98, 4.25], [9.51, 6.87, 0.19], [2.09, 8.58, 0.57], [5.47, 9.04, 0.95], [8.33, 6.95, 2.6], [6.89, 7.14, 7.14], [8.1, 5.42, 8.93], [5.07, 3.06, 2.22], [3.35, 7.39, 6.09], [0.34, 5.62, 8.37], [7.16, 9.17, 3.7], [8.0, 4.78, 1.03], [4.68, 6.98, 7.92], [5.62, 7.37, 2.72], [5.79, 4.29, 4.8], [0.51, 7.5, 6.57], [0.9, 9.69, 5.31], [9.51, 1.69, 9.58], [6.5, 8.49, 9.21], [6.04, 4.88, 7.59], [9.92, 4.07, 10.13], [7.23, 0.37, 10.1], [8.35, 4.5, 3.61], [1.9, 5.37, 3.14], [0.77, 1.72, 0.86], [0.09, 1.77, 5.75], [1.89, 3.23, 6.69], [6.23, 0.34, 5.52], [4.44, 6.84, 10.41], [7.49, 2.45, 1.01], [7.32, 3.01, 9.13], [8.46, 0.62, 2.74], [4.59, 3.07, 8.47], [1.55, 2.78, 9.07], [4.96, 9.43, 7.38], [10.11, 9.91, 7.35], [8.92, 5.6, 6.44], [9.0, 7.56, 8.14], [3.74, 8.84, 9.39], [6.05, 1.01, 8.09], [2.42, 6.81, 8.36], [10.16, 5.19, 2.06], [2.28, 9.08, 7.53], [0.62, 7.42, 2.19], [4.71, 9.73, 3.21], [8.42, 1.43, 7.42], [10.34, 4.14, 5.01], [9.52, 2.82, 2.05], [1.93, 0.85, 7.07], [7.95, 9.06, 1.3], [0.42, 0.75, 3.3], [6.15, 2.7, 6.47], [1.79, 7.53, 4.35], [5.7, 4.47, 10.35], [9.08, 9.56, 9.51], [3.83, 4.82, 6.74], [3.55, 0.88, 8.82], [9.78, 3.51, 7.71], [8.28, 3.07, 5.6], [10.32, 9.6, 1.25], [5.57, 8.2, 5.27], [3.57, 9.84, 5.37], [3.25, 7.41, 2.21], [1.51, 3.94, 1.02], [3.41, 2.81, 0.37], [2.91, 1.5, 2.52], [1.11, 3.02, 3.38], [1.26, 0.15, 9.44], [10.03, 6.43, 4.33], [7.58, 9.58, 7.25], [3.88, 5.15, 1.58], [7.08, 6.36, 4.71], [3.17, 4.81, 9.36], [6.96, 6.84, 0.52], [8.65, 8.13, 5.62], [8.75, 0.31, 5.1], [3.31, 3.57, 4.52], [1.69, 6.2, 0.36], [2.23, 9.49, 3.1], [7.08, 2.34, 3.68], [3.64, 0.16, 0.74]], "Ni": [[4.8, 1.65, 4.18], [6.25, 5.11, 2.53], [6.11, 0.74, 2.12], [4.07, 1.65, 6.49], [0.65, 8.17, 9.15], [2.34, 1.35, 4.8]]}}, "density": {"method": "The volume that VASP's r²SCAN gave after the learned potential's quench.", "known_error": "Against 31 measured amorphous metals it was 3% high on average, and its root-mean-square error in a change was 9%.", "g_per_cm3": 7.56}}